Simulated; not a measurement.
{"material": "amorphous Si₉₂Al₈ oxide", "family": "silicate glasses and oxynitrides", "design": {"base": "Si", "second": "Al", "second_percent": 8, "third": null, "third_percent": 0, "fourth": null, "fourth_percent": 0, "nitrogen": 0}, "nominal_atomic_percent": {"Al": 2.7, "O": 66.22, "Si": 31.08}, "method": "One cell of this glass, which learned potentials quenched from the melt and DFT then relaxed. One cell's values scatter about the glass's. Springs kept the hot anions from pairing. So fast a quench leaves more disorder than a real glass has, and the composition may really crystallise or unmix. VASP then calculated the cells in r²SCAN+rVV10 at one k-point, without spin. A cell counts as relaxed if no force is over 0.15 eV/Å. A learned potential proposes how the ions follow a strain or a field, and directions in which it slides are pinned. That can leave one cell's modulus a fifth too high. The moduli are Voigt's averages, an upper bound. Neighbours are counted within 1.32 times the cation's usual distance to its three nearest anions, and their means are over the cations. The mean bond length averages each kind of bond's median. The formation energy is from the elements' crystals and molecules, whose runs had their own cutoff and k-meshes, with no correction. The electrons' responses are plain r²SCAN's. The spectrum is of independent electrons on a finer mesh, with the empty bands raised by HSE06's shift. Tauc's line is fitted where α is 30,000 to 200,000 per cm, and no gap is given where it ends well below the cells' lowest transitions. The index is at 633 nm, from ε∞ in a finite field, with that spectrum's dispersion.", "check_against_measurements": {"summary": "Against measurements on dense films and bulk glasses of oxides and oxynitrides, this method's mean error, and its root-mean-square error in a change, were: density 1% low and 5% (45 cases); Young's modulus 18% low and 21% (29 cases); index 1% high and 3% (34 cases); dielectric constant κ 3% low and 37% (76 cases); Tauc gap 13% low and 23% (31 cases, and 1 with no value). Over amorphous materials of all sorts, they were 1% high and 2% for 50 bond lengths, and 1% high and 13% for 53 coordination numbers. No formation energy or thermal conductivity was compared.", "properties": {"density": {"bar": "met", "least_change_taken_as_resolved": "12%"}, "Young's modulus": {"bar": "missed, with an error in a change of 21% (23% among films), against a bar of 11% and 64% for predicting no change", "least_change_taken_as_resolved": "26%"}, "refractive index": {"bar": "missed, with an error in a change of 4.1% among films, against a bar of 3.5% and 19% for predicting no change", "least_change_taken_as_resolved": "7%"}, "dielectric constant κ": {"bar": "missed, with an error in a change of 37% (45% among films), against a bar of 15% and 90% for predicting no change", "least_change_taken_as_resolved": "45%"}, "Tauc gap": {"bar": "missed, with an error in a change of 23%, against a bar of 9% and 39% for predicting no change", "least_change_taken_as_resolved": "26%"}, "mean bond length": {"bar": "missed, with an error in a change of 2.7% among films, against a bar of 2% and 22% for predicting no change", "least_change_taken_as_resolved": "4%"}, "mean coordination number": {"bar": "missed, with an error in a change of 13% (15% among films), against a bar of 10% and 69% for predicting no change", "least_change_taken_as_resolved": "17%"}}}, "atoms_in_the_cell": {"Al": 4, "O": 66, "Si": 30}, "density_g_per_cm3": 2.368, "youngs_modulus_gpa": 75.519, "mean_coordination": 4.0, "mean_bond_length_angstrom": 1.633, "formation_energy_ev_per_atom": -2.988, "static_dielectric_constant": 4.127, "refractive_index": 1.495, "tauc_gap_ev": 7.479, "bulk_modulus_gpa": 38.118, "shear_modulus_gpa": 32.279, "electronic_dielectric_constant": 2.212, "hse06_gap_between_levels_at_gamma_ev": 6.942, "failures": [], "structure_from_the_learned_potential": {"cubic_cell_side_angstrom": 11.234, "positions_angstrom": {"Al": [[10.361, 8.305, 7.712], [4.34, 9.457, 10.143], [8.508, 0.263, 2.775], [9.549, 5.994, 8.601]], "O": [[5.905, 9.661, 10.847], [3.98, 1.028, 0.48], [5.664, 1.788, 4.617], [1.273, 6.632, 3.153], [4.238, 3.784, 3.018], [6.376, 10.799, 6.689], [10.098, 4.855, 7.454], [6.581, 7.496, 9.415], [2.403, 10.665, 1.852], [6.411, 7.45, 6.718], [4.358, 6.729, 8.105], [3.187, 3.487, 0.719], [9.685, 7.846, 3.387], [3.108, 6.255, 1.352], [1.987, 9.72, 7.195], [0.415, 9.263, 2.47], [8.731, 0.486, 6.035], [6.863, 4.803, 0.412], [8.213, 9.075, 5.745], [4.198, 9.621, 5.772], [9.361, 2.421, 8.224], [3.794, 6.133, 3.932], [9.452, 1.356, 3.723], [3.037, 8.444, 2.815], [5.805, 2.759, 7.09], [1.338, 7.548, 11.044], [4.888, 2.547, 9.822], [9.005, 0.387, 9.99], [8.759, 5.382, 9.957], [7.022, 7.464, 0.763], [4.71, 0.1, 2.885], [1.526, 4.091, 2.935], [7.14, 10.848, 4.143], [1.901, 10.005, 4.511], [9.77, 9.848, 8.141], [8.877, 7.258, 7.475], [7.865, 2.903, 5.358], [8.397, 9.099, 10.322], [3.907, 7.914, 10.714], [10.379, 5.244, 3.784], [5.736, 4.45, 4.976], [1.922, 5.981, 7.697], [0.684, 3.09, 8.004], [2.349, 2.264, 9.912], [8.326, 2.856, 10.573], [0.106, 7.543, 6.547], [1.177, 0.587, 8.408], [8.248, 6.484, 4.973], [9.198, 10.098, 2.071], [3.961, 4.223, 8.092], [10.381, 2.65, 5.868], [2.668, 1.81, 2.659], [2.483, 7.642, 5.677], [10.965, 2.047, 10.215], [1.196, 5.305, 5.36], [2.887, 5.614, 10.058], [6.57, 4.285, 9.05], [8.405, 5.818, 2.323], [10.617, 7.336, 9.292], [10.926, 9.662, 10.419], [3.863, 0.227, 7.615], [7.08, 1.144, 2.261], [10.187, 7.836, 0.83], [5.027, 9.206, 8.268], [5.913, 5.835, 2.618], [2.919, 10.315, 9.711]], "Si": [[4.883, 10.35, 7.035], [6.965, 8.461, 10.711], [2.601, 9.243, 5.758], [6.066, 0.754, 3.437], [2.847, 6.859, 2.833], [5.309, 3.421, 8.502], [7.649, 10.588, 5.713], [3.261, 5.613, 8.491], [7.931, 7.524, 6.161], [7.043, 6.003, 1.481], [2.851, 3.372, 2.314], [0.759, 5.24, 3.801], [6.259, 3.001, 5.538], [9.129, 1.866, 5.207], [4.975, 5.053, 3.662], [2.807, 6.851, 11.105], [9.39, 1.939, 9.771], [3.474, 0.602, 1.962], [10.143, 8.796, 2.164], [1.897, 9.592, 2.931], [0.979, 2.01, 9.165], [10.442, 3.305, 7.353], [9.186, 6.334, 3.624], [11.092, 8.067, 10.738], [1.388, 6.609, 6.31], [5.646, 7.638, 8.128], [7.626, 4.312, 10.305], [2.449, 10.854, 8.286], [9.502, 10.119, 9.71], [3.636, 2.369, 10.853]]}}, "structure_relaxed_by_dft": {"cubic_cell_side_angstrom": 11.206, "positions_angstrom": {"Al": [[10.333, 8.295, 7.678], [4.327, 9.441, 10.128], [8.491, 0.267, 2.741], [9.531, 5.987, 8.581]], "O": [[5.887, 9.654, 10.832], [3.985, 1.01, 0.475], [5.653, 1.781, 4.597], [1.261, 6.613, 3.153], [4.235, 3.773, 3.02], [6.366, 10.779, 6.679], [10.078, 4.86, 7.422], [6.561, 7.483, 9.4], [2.386, 10.628, 1.833], [6.385, 7.435, 6.702], [4.333, 6.715, 8.083], [3.194, 3.47, 0.719], [9.646, 7.811, 3.374], [3.105, 6.228, 1.361], [1.976, 9.69, 7.19], [0.404, 9.226, 2.463], [8.733, 0.483, 6.018], [6.811, 4.808, 0.399], [8.199, 9.049, 5.724], [4.188, 9.604, 5.76], [9.346, 2.429, 8.197], [3.776, 6.112, 3.946], [9.436, 1.35, 3.695], [3.03, 8.423, 2.817], [5.804, 2.734, 7.07], [1.341, 7.513, 11.018], [4.893, 2.537, 9.793], [8.984, 0.397, 9.965], [8.741, 5.38, 9.938], [7.012, 7.461, 0.777], [4.698, 0.074, 2.88], [1.524, 4.074, 2.922], [7.131, 10.825, 4.129], [1.883, 9.983, 4.505], [9.743, 9.834, 8.113], [8.849, 7.244, 7.462], [7.863, 2.893, 5.341], [8.382, 9.082, 10.299], [3.905, 7.893, 10.688], [10.346, 5.213, 3.781], [5.736, 4.443, 4.975], [1.897, 5.968, 7.693], [0.698, 3.1, 7.988], [2.356, 2.252, 9.885], [8.286, 2.858, 10.545], [0.089, 7.527, 6.504], [1.148, 0.586, 8.394], [8.216, 6.451, 4.966], [9.161, 10.062, 2.044], [3.948, 4.204, 8.055], [10.383, 2.646, 5.843], [2.672, 1.792, 2.656], [2.478, 7.616, 5.669], [10.935, 2.07, 10.202], [1.195, 5.277, 5.351], [2.894, 5.581, 10.041], [6.551, 4.298, 9.01], [8.375, 5.776, 2.315], [10.6, 7.326, 9.255], [10.91, 9.644, 10.395], [3.841, 0.245, 7.601], [7.059, 1.145, 2.237], [10.159, 7.799, 0.817], [5.005, 9.193, 8.258], [5.884, 5.841, 2.618], [2.907, 10.301, 9.701]], "Si": [[4.868, 10.338, 7.025], [6.948, 8.453, 10.693], [2.591, 9.219, 5.749], [6.052, 0.746, 3.417], [2.839, 6.839, 2.838], [5.301, 3.411, 8.469], [7.639, 10.566, 5.699], [3.245, 5.591, 8.468], [7.906, 7.502, 6.147], [7.014, 5.995, 1.48], [2.852, 3.355, 2.312], [0.752, 5.214, 3.794], [6.257, 2.987, 5.521], [9.131, 1.859, 5.184], [4.965, 5.045, 3.668], [2.812, 6.822, 11.083], [9.362, 1.951, 9.748], [3.468, 0.581, 1.953], [10.106, 8.76, 2.15], [1.881, 9.566, 2.925], [0.976, 2.015, 9.15], [10.431, 3.31, 7.324], [9.151, 6.298, 3.617], [11.074, 8.045, 10.706], [1.376, 6.587, 6.296], [5.621, 7.623, 8.114], [7.595, 4.319, 10.275], [2.43, 10.834, 8.275], [9.484, 10.102, 9.686], [3.643, 2.354, 10.823]]}}, "run_times": ["melt and quench on the learned potential PET-MAD-S 1.6 (with VASP's single points, to correct its pressure), 6 runs (98 to 101 atoms): 4,566 to 6,691 s each on 4 vCPUs (AMD EPYC).", "r²SCAN+rVV10 relaxation in VASP, 6 runs (98 to 101 atoms): 237 to 413 s each on 16 vCPUs (AMD EPYC, Intel Xeon).", "r²SCAN response to a field in VASP, 4 runs (98 to 101 atoms): 972 to 2,317 s each on 16 vCPUs (AMD EPYC).", "r²SCAN response to a field in VASP (again, by damped steps, as the Born charges had missed their sum rule), 4 runs (98 to 101 atoms): 1,485 to 3,186 s each on 16 vCPUs (AMD EPYC).", "r²SCAN+rVV10 force constants in VASP, 4 runs (98 to 101 atoms): 339 to 681 s each on 16 vCPUs (AMD EPYC, Intel Xeon).", "r²SCAN+rVV10 elastic constants in VASP, 6 runs (98 to 101 atoms): 630 to 1,342 s each on 16 vCPUs (AMD EPYC, Intel Xeon).", "HSE06 levels in VASP, 4 runs (98 to 101 atoms): 115 to 207 s each on 16 vCPUs (AMD EPYC).", "r²SCAN optical spectrum in VASP, 4 runs (98 to 101 atoms): 418 to 1,076 s each on 16 vCPUs (AMD EPYC)."]}